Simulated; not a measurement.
{"formula": "Sr6AuN", "space_group": "C2/m", "property": "orbital make-up of the electronic states", "method": {"name": "r²SCAN+rVV10, with Löwdin's projections of the states", "program": "our DFT code", "known_error": "In our tests on 61 crystals, our DFT code and VASP agreed within 0.05 eV on a centre and 1 point on a share nine times in ten, but another choice of orbitals often changes a share by 10 to 60% of itself, and typically moves a centre by 0.1 eV, or by 0.3 for an early metal's d and 0.7 for a metal's p."}, "notes": ["Our DFT code projects the states on free atoms' orbitals, made orthogonal by Löwdin's method, and our own script averages over energy, so counts and shares are approximate.", "The values leave out spin–orbit coupling."], "caution": "The crystal's structure or ground state is in some doubt; see the notes after the results.", "structure": {"cell": {"a": 7.333, "b": 12.471, "c": 7.11, "beta": 106.8}, "sites": [["Sr", "4i", 0.2569, 0, 0.7091], ["Sr", "8j", 0.2016, 0.3504, 0.7348], ["Au", "2a", 0, 0, 0], ["N", "2d", 0, 0.5, 0.5]], "relaxed_in": "r²SCAN+rVV10", "starting_structure": "a calculated one from the Alexandria database"}, "values": {"filled_shells": null, "shares_at_the_fermi_level_percent": null}, "ground_state": {"method": "r²SCAN+rVV10", "program": "our DFT code", "energy_above_hull_meV_per_atom": 60, "magnetic_order": "ferromagnetic", "kind_of_order_is_decided_in_this_method": false}, "notes_on_the_results": {"notes": ["A run for this analysis departs from the ground state's: a moment differs by 0.40 μB. So one of the two isn't converged, or they are in different states. For that reason its figures, which follow, don't count as the crystal's values. Filled states per atom, of the shells that this analysis covers, with their centre, and in brackets their mean energies around the 10% and the 90% mark: Au 5d, 9.9 electrons at −4.89 eV (−5.05 to −4.74); N 2p, 4.9 electrons at −2.27 eV (−2.58 to −1.14). Energies are from the Fermi level, and states are counted down to −12 eV. A shell may have gaps between its marks, and a little weight in a distant band can pull either one far out.", "A run for this analysis departs from the ground state's: a moment differs by 0.40 μB. So one of the two isn't converged, or they are in different states. For that reason its figures, which follow, don't count as the crystal's values. States at the Fermi level, per eV and per atom of each element: Sr 4d 0.595, Au 5d 0.015 and N 2p 0.218. So the states there are 70% Sr 4d, 4% N 2p and 26% in other orbitals. The d shell of Sr is wide enough to take in part of its neighbours' states, so its share can be too high. All the states, of both spins, per eV and atom: 0.639 at the Fermi level. Below it they average 0.721 over 0.3 eV and 0.525 over 1.5 eV, and above it 0.750 and 0.978. Within 1.5 eV of the Fermi level, and averaged over about 0.1 eV, that density is highest (1.45) at +1.00 eV. It is lowest (0.24) at −1.40 eV.", "The remaining notes are on the crystal's structure and ground state.", "The magnetic order is undecided, since no order with opposed spins was tried. DFT often gives a metal weak moments that the real one lacks, so this one's may not be real."]}, "run_times": {"this_property": ["Our DFT code, r²SCAN+rVV10 single point with density of states, 4 runs (8 atoms, 1,210-point k-mesh for the density of states, spin-polarised): from 1.9 min (180 k-points) to 3.6 min (648 k-points) on 16 vCPUs (AMD EPYC), summing to 11 min.", "Of these, the runs added for the analysis of the shells (methods run: r²SCAN+rVV10) used 80 vCPU-minutes.", "Of these, the runs added for the analysis of the Fermi level (methods run: r²SCAN+rVV10) used 94 vCPU-minutes.", "A calculation may also rest on runs that weren't added for it."]}}